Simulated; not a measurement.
{"title": "First ligand exchange, on hydroxylated monoclinic ZrO₂(-111), with 2.3 terminal OH, 2.3 bridging OH and 2.3 H₂O per nm²: MoO₂Cl₂ binds at O–H and loses Cl as HCl", "sort": "first ligand exchange", "process": "Steps of this sort occur in a precursor's half-cycle of atomic layer deposition. These molecules and this surface are one of many combinations that were calculated for comparison, and need not be a working process.", "equation": "O–H* + MoO₂Cl₂ → O–MoO₂Cl* + HCl", "notation": "A star marks what is bound to the surface.", "surface": "hydroxylated monoclinic ZrO₂(-111), with 2.3 terminal OH, 2.3 bridging OH and 2.3 H₂O per nm²", "molecules": ["MoO₂Cl₂, dichlorodioxomolybdenum", "HCl, hydrogen chloride"], "series": [{"series": "on several surfaces: MoO₂Cl₂ binds at X–H and loses Cl as HCl", "what_changes": "the surface", "here": "hydroxylated monoclinic ZrO₂(-111), with 2.3 terminal OH, 2.3 bridging OH and 2.3 H₂O per nm²"}], "method": {"slab": "The slab was cut from the bulk crystal, with 3 trilayers, of which the lowest is held. Water was partly split on it, at places that were sought with the learned potential PET-MAD and ranked in r²SCAN+rVV10. Its back has the same ending, which is held too. The cell has r²SCAN+rVV10's own lattice constants. For this record DFT relaxed all but the 54 held atoms of the slab's 144 (Zr₃₆H₂₄O₈₄), in a periodic cell of 11.97 by 12.18 Å at 114° (1.33 nm²) that is 30 Å high. Any DFT that went into making the slab beforehand, as for its lattice constants, was done in our DFT code, another plane-wave PAW code.", "dft": "Plane-wave PAW DFT in VASP 6.6.1, with a cutoff of 500 eV, the Γ point alone, Gaussian smearing of 0.01 eV and a dipole correction. Each gas is one molecule in a box, at the same cutoff. The PAW datasets are VASP's Cl_h, H_GW, Mo_sv_GW, O_GW_new and Zr_sv_GW, whose projectors are applied in real space on slabs. Structures were converged on r²SCAN+rVV10's own forces, to 0.03 eV/Å unless a doubt says otherwise, by our optimiser, in which a learned potential only chooses the next point. Each energy is then a single point from a fresh start, with its total moment held at a whole number. Where a closed shell on a slab had orbitals that polarise easily, or a narrow gap, a start with opposed moments was tried too, and a triplet if that won, if the gap was narrow or, in r²SCAN+rVV10, if one atom had filled and empty levels close together. A molecule with a small gap was tried at other total moments. Other methods began from r²SCAN+rVV10's moments, and on a slab kept an open shell's total. The lowest state is given, and that search can miss a lower one. The values in HSE06-D3(BJ), rev-vdW-DF2 and RPBE are such single points on r²SCAN+rVV10's structures, and not those methods' own minima or saddles. RPBE has no dispersion term, so can put a state that dispersion binds, as it does a large adsorbed molecule, far too high. Short launches in RPBE start each run, seed its spins, and print the charges of r²SCAN+rVV10's orbitals, which they then hold still. Their energies and forces, of which VASP can warn, aren't used.", "search": "Paths were searched with the potential PET-MAD (PET-MAD-S 1.6, learned from r²SCAN without spin), with D3(BJ) added. From 30 choices of reacting atoms it relaxed 224 poses with the bonds half made, tried to climb from 43 of them to saddles, and drove the bonds from 20 other starts, and found 14 paths, repeats included. The choices were of these sorts: at an OH₂ bonded to one Zr, with that group's own hydrogen; at an OH bonded to one Zr, with that group's own hydrogen; at an OH bonded to two Zr, with that group's own hydrogen; at an OH₂ bonded to one Zr, with the proton of a neighbour, an OH bonded to one Zr; at an OH bonded to two Zr, with the proton of a neighbour, an OH bonded to one Zr; at an OH bonded to one Zr, with the proton of a neighbour, an OH₂ bonded to one Zr; at an OH bonded to one Zr, with the proton of a neighbour, an OH bonded to two Zr; at an OH bonded to one Zr, with that group's own hydrogen, from a start that also touches an OH₂ bonded to one Zr; and 4 more. A second learned potential made 188 further searches for saddles and relaxed 200 poses of the adsorbed gas. 2 of the lowest paths were then tried in DFT. The record gives one that runs downhill from the gas if there is one, and otherwise the lowest, preferring those without side reactions. Each saddle has a negative curvature in DFT, and was followed down on both sides. A lower path, or another reaction altogether, may exist. Any barrier between the gas and the path's start wasn't searched for in DFT.", "zero_point_terms": "They are harmonic, from the vibrations of 9 atoms at and around the reacting bonds, with all the others held. Each is for r²SCAN+rVV10's own states, and needn't suit a method whose value is between others. DFT's are from central differences of 0.03 Å, which soften the turning of an X–H, so that a free H₂'s or HF's reads up to about 200i cm⁻¹. "}, "known_errors": ["This sort of step missed our check against measurements. Against 4 measured apparent activation energies, of silanes with silica's OH and of water with Al–CH₃, with zero-point terms added, r²SCAN+rVV10 was off by 0.27 eV on average (31% of their mean size), and too low in 2. On the same structures the error was 0.26 eV (30%) in HSE06-D3(BJ), 0.28 eV (33%) in rev-vdW-DF2, 0.48 eV (56%) in RPBE. Of 5 differences over 0.3 eV between those cases, r²SCAN+rVV10 had the right sign in 3, and was off by 0.45 eV (55%) on average. One reference was measured in supercritical CO₂, and one is our slope through two measured rates. No barrier of a metal precursor, or on a nitride, was checked. As a rough test of energies, one molecule's ligand exchanges in r²SCAN+rVV10 released this share of a whole cycle's measured heat, which includes the film's condensation: 72% for Al₂O₃. These checks, and any counts of repeated searches, are from calculations in our DFT code, another code. On our DFT code's structures for 81 cases, VASP's barriers and energies differed from that code's by a mean 0.016 eV in r²SCAN+rVV10 (1.4% of their mean size), by 0.009 eV or less in HSE06-D3(BJ) and RPBE (under 1%), and by 0.031 eV in rev-vdW-DF2 (3%). In the 38 quickest of 64 cases that were repeated whole, r²SCAN+rVV10's values differed by a median 0.013 eV (1%). But three of those searches ended with another path or site, and had values up to fourfold, or 1.5 eV, apart.", "In 97 random steps of this kind, searched with one potential, a second search with twice the tries found a path more than 0.1 eV lower, or one with no barrier, in 16, where barriers averaged 0.9 eV. Three slower ones hadn't ended, and neither search can find a mechanism that wasn't among its routes.", "In our DFT code, a finer k-mesh moved barriers and reaction energies by under 0.01 eV on average (under 1%), and by 0.17 eV at most.", "Energies are electronic ones, extrapolated to no smearing, with no zero-point, thermal or entropy terms and no spin–orbit coupling. They hold for this slab and coverage, and the slab's size wasn't varied for this case."], "doubts": ["Some of these results are doubtful; see the notes after them."], "reacting_bonds": {"site_and_mechanism": "at an OH₂ bonded to one Zr, with that group's own hydrogen", "bonds_to_form": ["H141–Cl149", "Mo145–O135"], "bonds_to_break": ["O135–H141"], "bonds_free_to_break_or_stay": ["Mo145–Cl149"]}, "outcome": "Two saddles were found on the path. The path's largest rise is from intermediate 2 to the products apart.", "values": [{"quantity": "barrier, for a part of the step", "definition": "The energy of saddle 2 less that of intermediate 1. It's the path's largest rise from a minimum to a later saddle. In RPBE, another of the path's saddles or minima gives a larger value, which is the one given.", "eV": {"r²SCAN+rVV10": 0.73, "HSE06-D3(BJ)": 0.69, "rev-vdW-DF2": 0.67, "RPBE": 0.54}, "agreement": "The slab's 3 methods with dispersion span 0.06 eV, or 8% of r²SCAN+rVV10's value.", "zero_point_term_to_add_eV": {"r²SCAN+rVV10": -0.05}}, {"quantity": "saddle's energy from the gas, for a part of the step", "definition": "The energy of saddle 1 less that of the reactants apart. It's negative where the saddle lies below the gas's level. In RPBE, another of the path's saddles or minima gives a larger value, which is the one given.", "eV": {"r²SCAN+rVV10": -1.45, "HSE06-D3(BJ)": -1.57, "rev-vdW-DF2": -1.2, "RPBE": 0.33}, "agreement": "The slab's 3 methods with dispersion agree on the sign, and span 0.37 eV, or 26% of r²SCAN+rVV10's value. RPBE, without dispersion, has the opposite sign to r²SCAN+rVV10.", "zero_point_term_to_add_eV": {"r²SCAN+rVV10": 0.04}}, {"quantity": "reverse barrier, for a part of the step", "definition": "The energy of saddle 1 less that of intermediate 2. It's the largest such rise on the way back from the path's end. In RPBE, another of the path's saddles or minima gives a larger value, which is the one given.", "eV": {"r²SCAN+rVV10": 0.94, "HSE06-D3(BJ)": 0.92, "rev-vdW-DF2": 0.76, "RPBE": 0.66}, "agreement": "The slab's 3 methods with dispersion span 0.18 eV, or 19% of r²SCAN+rVV10's value.", "zero_point_term_to_add_eV": {"r²SCAN+rVV10": 0.0}}, {"quantity": "largest rise", "definition": "Each method's own largest rise from one state to a later one, between the reactants and the products, among the states that it calculated. In r²SCAN+rVV10 it's from intermediate 2 to the products apart.", "eV": {"r²SCAN+rVV10": 1.05, "HSE06-D3(BJ)": 0.99, "rev-vdW-DF2": 0.87, "RPBE": 0.54}, "agreement": "The slab's 3 methods with dispersion span 0.18 eV, or 17% of r²SCAN+rVV10's value.", "zero_point_term_to_add_eV": {"r²SCAN+rVV10": -0.15}}, {"quantity": "adsorption energy", "definition": "The energy of intermediate 1 less that of the reactants apart. It's negative where the gas binds. The value includes a change of the surface's own, in which O135–H136 parted. Only places near the reacting sites were searched.", "eV": {"r²SCAN+rVV10": -2.31, "HSE06-D3(BJ)": -2.29, "rev-vdW-DF2": -1.89, "RPBE": -0.08}, "agreement": "The slab's 3 methods with dispersion agree on the sign, and span 0.42 eV, or 18% of r²SCAN+rVV10's value. RPBE, without dispersion, has the same sign as r²SCAN+rVV10.", "zero_point_term_to_add_eV": {"r²SCAN+rVV10": 0.03}}, {"quantity": "reaction energy", "definition": "The energy of the products apart less that of the reactants apart. It's negative where the step releases energy. The surface after was relaxed from this path's end, and may not be in its lowest form.", "eV": {"r²SCAN+rVV10": -1.33, "HSE06-D3(BJ)": -1.5, "rev-vdW-DF2": -1.09, "RPBE": -0.1}, "agreement": "The slab's 3 methods with dispersion agree on the sign, and span 0.41 eV, or 31% of r²SCAN+rVV10's value. RPBE, without dispersion, has the same sign as r²SCAN+rVV10.", "zero_point_term_to_add_eV": {"r²SCAN+rVV10": -0.11}}, {"quantity": "reaction energy before anything leaves", "definition": "The energy of the path's end less that of the reactants apart.", "eV": {"r²SCAN+rVV10": -1.86, "HSE06-D3(BJ)": -2.03, "rev-vdW-DF2": -1.56, "RPBE": -0.11}, "agreement": "The slab's 3 methods with dispersion agree on the sign, and span 0.47 eV, or 25% of r²SCAN+rVV10's value. RPBE, without dispersion, has the same sign as r²SCAN+rVV10.", "zero_point_term_to_add_eV": {"r²SCAN+rVV10": -0.06}}, {"quantity": "desorption energy of what leaves", "definition": "The energy of the products apart less that of the path's end. It includes the surface's relaxation afterwards, and no barrier to it was searched for.", "eV": {"r²SCAN+rVV10": 0.53, "HSE06-D3(BJ)": 0.53, "rev-vdW-DF2": 0.47, "RPBE": 0.0}, "agreement": "The slab's 3 methods with dispersion agree on the sign, and span 0.06 eV, or 11% of r²SCAN+rVV10's value.", "zero_point_term_to_add_eV": {"r²SCAN+rVV10": -0.05}}], "notes": ["Where two minima follow each other on the path, the saddle between them wasn't located. They can differ in conformation or in bonding.", "A separate search over sites and conformers found no product of this equation alone that lies more than 0.05 eV below this path's.", "No rate is given, since the barrier or the vibrations that were calculated don't support one.", "HSE06-D3(BJ)'s exact exchange is on VASP's coarser grid (PRECFOCK = Fast). "], "states": {"about": "All of these are r²SCAN+rVV10's, unless a key names another method. An atom's number is its place in the cell, and a bonded neighbour is any atom within about 1.3 times the sum of the covalent radii, which at a saddle can be a mere contact. Energies count from the surface before the step, with any arriving gas far away. An imaginary wavenumber is from DFT's curvature along a direction that the optimiser's model gave, so its size is roughly a lower limit. Stiff vibrations are the harmonic ones above 1300 cm⁻¹, of the atoms around the reacting bonds alone. A slab's gap and edges are those of the whole thin slab at its k-points, surface states and underside included, so they aren't the material's own. Where a molecule has no bound empty level, its LUMO is a state of its box. The dipole is the whole cell's, and is positive where its positive end is on top. Bader's charges are from VASP's smooth valence density, in basins that critic2 found, and in tests lay up to 0.23 e from those of our DFT code (about 6% of Si's, and 10% of H's). ", "in_order": [{"state": "the surface before the step", "is": "a minimum", "lengths_Å": {"O135–H141": 0.97}, "stiff_vibrations_per_cm": [1654, 2914, 3721], "bonded_neighbours_Å": {"O135": "H141 0.97, H136 1.01, Zr114 2.32", "H141": "O135 0.97"}, "bader_charges_e": {"O135": -1.34, "H141": 0.67}, "gap_eV": {"r²SCAN+rVV10": 4.48, "HSE06-D3(BJ)": 5.58}, "band_edges_from_the_vacuum_eV": {"r²SCAN+rVV10": {"highest_filled": -6.65, "lowest_empty": -2.17}, "HSE06-D3(BJ)": {"highest_filled": -7.37, "lowest_empty": -1.79}}, "dipole_e_Å": -0.01}, {"state": "the arriving gas", "is": "a molecule of MoO₂Cl₂", "lengths_Å": {"Mo145–Cl149": 2.25}, "bonded_neighbours_Å": {"Mo145": "O147 1.68, O146 1.68, Cl149 2.25, Cl148 2.25", "Cl149": "Mo145 2.25"}, "bader_charges_e": {"Mo145": 2.43, "Cl149": -0.47}, "homo_lumo_gap_eV": {"r²SCAN+rVV10": 4.17, "HSE06-D3(BJ)": 5.24}}, {"state": "the path's start", "is": "a minimum", "energy_eV": -1.52, "lengths_Å": {"H141–Cl149": 2.56, "Mo145–O135": 2.1, "O135–H141": 0.97, "Mo145–Cl149": 2.36}, "stiff_vibrations_per_cm": [3110, 3726], "bonded_neighbours_Å": {"O135": "H141 0.97, Mo145 2.10, Zr114 2.35", "H141": "O135 0.97", "Mo145": "O146 1.68, O147 1.73, O135 2.10, Cl148 2.29, Cl149 2.36", "Cl149": "Mo145 2.36"}, "bader_charges_e": {"O135": -1.28, "H141": 0.66, "Mo145": 2.55, "Cl149": -0.56, "sum over the atoms from the gas": -0.19}, "gap_eV": {"r²SCAN+rVV10": 2.09, "HSE06-D3(BJ)": 3.13}, "dipole_e_Å": -0.33, "other_bonds_since_the_reactants": "Zr116–O147 and O130–H136 formed, and O135–H136 parted"}, {"state": "saddle 1", "is": "a saddle", "energy_eV": -1.45, "lengths_Å": {"H141–Cl149": 2.28, "Mo145–O135": 2.07, "O135–H141": 0.97, "Mo145–Cl149": 2.42}, "angles_deg": {"O135–H141–Cl149": 110, "Mo145–Cl149–H141": 66, "H141–O135–Mo145": 108, "Cl149–Mo145–O135": 76}, "stiff_vibrations_per_cm": [3152, 3644], "bonded_neighbours_Å": {"O135": "H141 0.97, Mo145 2.07, Zr114 2.37", "H141": "O135 0.97", "Mo145": "O146 1.67, O147 1.75, O135 2.07, Cl148 2.27, Cl149 2.42", "Cl149": "Mo145 2.42"}, "bader_charges_e": {"O135": -1.28, "H141": 0.66, "Mo145": 2.54, "Cl149": -0.6}, "gap_eV": {"r²SCAN+rVV10": 2.31, "HSE06-D3(BJ)": 3.35}, "dipole_e_Å": -0.38, "other_bonds_since_the_reactants": "Zr116–O147 and O130–H136 formed, and O135–H136 parted"}, {"state": "intermediate 1", "is": "a minimum", "energy_eV": -2.31, "lengths_Å": {"H141–Cl149": 2.7, "Mo145–O135": 2.24, "O135–H141": 0.97, "Mo145–Cl149": 2.57}, "stiff_vibrations_per_cm": [1368, 2736, 3758], "bonded_neighbours_Å": {"O135": "H141 0.97, Mo145 2.24, Zr114 2.26", "H141": "O135 0.97", "Mo145": "O146 1.68, O147 1.76, O122 2.01, O135 2.24, Cl148 2.30, Cl149 2.57", "Cl149": "Mo145 2.57"}, "bader_charges_e": {"O135": -1.32, "H141": 0.65, "Mo145": 2.63, "Cl149": -0.68}, "gap_eV": {"r²SCAN+rVV10": 2.42, "HSE06-D3(BJ)": 3.46}, "dipole_e_Å": -0.42, "other_bonds_since_the_reactants": "Zr116–O147, O122–Mo145 and O130–H136 formed, and O135–H136 parted"}, {"state": "saddle 2", "is": "a saddle", "energy_eV": -1.58, "lengths_Å": {"H141–Cl149": 1.8, "Mo145–O135": 2.01, "O135–H141": 1.05, "Mo145–Cl149": 3.34}, "angles_deg": {"O135–H141–Cl149": 155, "Mo145–Cl149–H141": 46, "H141–O135–Mo145": 102, "Cl149–Mo145–O135": 56}, "stiff_vibrations_per_cm": [2290, 3201], "bonded_neighbours_Å": {"O135": "H141 1.05, Mo145 2.01, Zr114 2.26", "H141": "O135 1.05", "Mo145": "O146 1.68, O147 1.76, O135 2.01, O122 2.05, Cl148 2.29", "Cl149": "none"}, "bader_charges_e": {"O135": -1.26, "H141": 0.62, "Mo145": 2.63, "Cl149": -0.73}, "gap_eV": {"r²SCAN+rVV10": 1.62, "HSE06-D3(BJ)": 2.52}, "dipole_e_Å": -0.72, "other_bonds_since_the_reactants": "Zr116–O147, O122–Mo145 and O130–H136 formed, and O135–H136 parted"}, {"state": "intermediate 2", "is": "a minimum", "energy_eV": -2.39, "lengths_Å": {"H141–Cl149": 2.69, "Mo145–O135": 2.05, "O135–H141": 0.98, "Mo145–Cl149": 5.28}, "stiff_vibrations_per_cm": [3345, 3574], "bonded_neighbours_Å": {"O135": "H141 0.98, Mo145 2.05, Zr114 2.27", "H141": "O135 0.98", "Mo145": "O146 1.67, O147 1.76, O122 1.95, O135 2.05, Cl148 2.34", "Cl149": "Zr117 2.59"}, "bader_charges_e": {"O135": -1.31, "H141": 0.68, "Mo145": 2.64, "Cl149": -0.72}, "gap_eV": {"r²SCAN+rVV10": 2.15, "HSE06-D3(BJ)": 3.11}, "dipole_e_Å": -0.46, "other_bonds_since_the_reactants": "Zr116–O147, Zr117–Cl149, O122–Mo145 and O130–H136 formed, and O135–H136 parted"}, {"state": "the path's end", "is": "a minimum", "energy_eV": -1.86, "lengths_Å": {"H141–Cl149": 1.33, "Mo145–O135": 1.83, "O135–H141": 1.7, "Mo145–Cl149": 4.22}, "stiff_vibrations_per_cm": [2277, 3305], "bonded_neighbours_Å": {"O135": "Mo145 1.83, Zr114 2.26", "H141": "Cl149 1.33", "Mo145": "O146 1.70, O147 1.78, O135 1.83, O122 2.15, Cl148 2.30", "Cl149": "H141 1.33"}, "bader_charges_e": {"O135": -1.12, "H141": 0.41, "Mo145": 2.63, "Cl149": -0.43}, "gap_eV": {"r²SCAN+rVV10": 2.64, "HSE06-D3(BJ)": 3.7}, "dipole_e_Å": -0.39, "other_bonds_since_the_reactants": "Zr116–O147, O122–Mo145 and O130–H136 formed, and O135–H136 parted"}, {"state": "the surface after the step", "is": "a minimum", "lengths_Å": {"Mo145–O135": 1.8}, "stiff_vibrations_per_cm": [3245], "bonded_neighbours_Å": {"O135": "Mo145 1.80, Zr114 2.25", "Mo145": "O146 1.71, O147 1.79, O135 1.80, O122 2.19, Cl148 2.29"}, "bader_charges_e": {"O135": -1.06, "Mo145": 2.62}, "gap_eV": {"r²SCAN+rVV10": 2.85, "HSE06-D3(BJ)": 3.91}, "band_edges_from_the_vacuum_eV": {"r²SCAN+rVV10": {"highest_filled": -7.04, "lowest_empty": -4.18}, "HSE06-D3(BJ)": {"highest_filled": -7.77, "lowest_empty": -3.86}}, "dipole_e_Å": -0.31, "other_bonds_since_the_reactants": "Zr116–O147, O122–Mo145 and O130–H136 formed, and O135–H136 parted"}, {"state": "the leaving gas", "is": "a molecule of HCl", "lengths_Å": {"H141–Cl149": 1.28}, "stiff_vibrations_per_cm": [2971], "bonded_neighbours_Å": {"H141": "Cl149 1.28", "Cl149": "H141 1.28"}, "bader_charges_e": {"H141": 0.3, "Cl149": -0.3}, "homo_lumo_gap_eV": {"r²SCAN+rVV10": 7.8, "HSE06-D3(BJ)": 8.31}}]}, "structures": {"about": "Positions in Å of the reacting groups and the atoms that hold them, with the vacuum along +z. The slab is periodic in its plane, so two bonded atoms may be printed a cell apart. The minima and saddles are r²SCAN+rVV10's.", "the path's start": "Zr114 -1.12 7.03 15.03; Zr116 -1.27 3.60 15.27; O122 -2.40 5.45 15.58; O135 -0.68 6.76 17.33; H141 -0.46 7.61 17.73; Mo145 -1.68 5.48 18.65; O146 -3.19 6.16 18.34; O147 -1.30 4.19 17.56; Cl148 -2.21 4.19 20.46; Cl149 -0.23 6.66 20.09", "saddle 1": "Zr114 -1.12 7.02 15.02; Zr116 -1.27 3.58 15.30; O122 -2.41 5.46 15.60; O135 -0.73 6.70 17.34; H141 -0.66 7.58 17.76; Mo145 -1.83 5.47 18.58; O146 -3.49 5.48 18.36; O147 -1.24 4.21 17.53; Cl148 -1.43 4.40 20.54; Cl149 -1.68 7.56 19.80", "saddle 2": "Zr114 -1.10 7.11 15.01; Zr116 -1.23 3.54 15.25; O122 -2.46 5.54 15.88; O135 -0.80 6.88 17.23; H141 -1.16 7.70 17.79; Mo145 -2.00 5.40 17.87; O146 -3.60 5.48 18.37; O147 -1.63 3.73 17.46; Cl148 -0.83 5.45 19.83; Cl149 -2.35 8.58 18.81", "the path's end": "Zr114 -1.11 7.10 15.01; Zr116 -1.26 3.56 15.28; O122 -2.44 5.52 15.80; O135 -0.88 6.93 17.25; H141 -0.93 8.46 18.00; Mo145 -1.90 5.54 17.88; O146 -3.50 5.94 18.29; O147 -1.63 3.83 17.46; Cl148 -0.86 5.51 19.92; Cl149 -1.03 9.58 18.70"}, "notes_on_the_results": {"doubts": ["O135–H141 parted between intermediate 2 and the path's end, where no saddle was located, so the saddles given are those of other parts of the step.", "By the path's start, O135–H136 parted too. The equation doesn't show that, and the energies include it.", "At saddle 1 none of the step's own bonds is clearly forming or breaking: each is either well beyond a bond's length or little changed by the unstable mode, in which Cl149 moves most. So it's either a very loose saddle or that of another motion on the way, such as a group's turning. Values that rest on it are this path's, and a better path may lie lower."]}, "run_times": ["search for the step's paths with the learned potential PET-MAD and D3(BJ) (149 atoms): 10,518 s on 16 vCPUs (AMD EPYC).", "first guesses at the step's saddles with the learned potential PET-MAD and D3(BJ) (149 atoms): 652 s on 16 vCPUs (AMD EPYC).", "searches for saddles and their ends with a learned potential, and not DFT, 3 runs (149 atoms): 41 to 539 s each on one shared H100.", "turning groups about their bonds, with no energies: 3 s on 4 vCPUs (AMD EPYC).", "relaxations with a learned potential, and not DFT, 2 runs (147 to 149 atoms): 42 to 51 s each on one shared H100.", "checks of the proposed structures with the learned potential PET-MAD and D3(BJ), 2 runs (149 atoms): 71 to 526 s each on 8 vCPUs (AMD EPYC, Intel Xeon).", "r²SCAN+rVV10 relaxation in VASP, with the learned potential PET-MAD choosing the steps, 10 runs (144 to 149 atoms): 733 to 11,468 s each on 32 vCPUs (AMD EPYC, Intel Xeon).", "r²SCAN+rVV10 single point in VASP, after a rough start in RPBE, 16 runs (144 to 149 atoms): 372 to 1,011 s each on 32 vCPUs (AMD EPYC, Intel Xeon).", "r²SCAN+rVV10 relaxation of a molecule in VASP, with the learned potential PET-MAD choosing the steps, 2 runs (2 to 5 atoms): 78 to 668 s each on 8 vCPUs (AMD EPYC, Intel Xeon).", "r²SCAN+rVV10 single point of a molecule in VASP, after a rough start in RPBE, 2 runs (2 to 5 atoms): 100 to 157 s each on 8 vCPUs (AMD EPYC, Intel Xeon).", "r²SCAN+rVV10 search for saddles and their ends in VASP, with the learned potential PET-MAD choosing the steps (149 atoms): 73,330 s on 32 vCPUs (AMD EPYC).", "search for the lowest product with the learned potential PET-MAD and D3(BJ) (149 atoms): 629 s on 16 vCPUs (AMD EPYC).", "relaxations with the learned potential PET-MAD and D3(BJ) (147 atoms): 112 s on 16 vCPUs (AMD EPYC).", "rev-vdW-DF2 single point of a molecule in VASP, after a rough start in RPBE, 2 runs (2 to 5 atoms): 35 to 395 s each on 8 vCPUs (AMD EPYC).", "RPBE single point of a molecule in VASP, after a rough start in RPBE, 2 runs (2 to 5 atoms): 17 to 190 s each on 8 vCPUs (AMD EPYC).", "HSE06-D3(BJ) single point of a molecule in VASP, after a rough start in RPBE, 2 runs (2 to 5 atoms): 21 to 81 s each on 8 vCPUs (AMD EPYC).", "rev-vdW-DF2 single point in VASP, after a rough start in RPBE, 8 runs (144 to 149 atoms): 348 to 561 s each on 16 vCPUs (AMD EPYC, Intel Xeon).", "RPBE single point in VASP, after a rough start in RPBE, 8 runs (144 to 149 atoms): 309 to 554 s each on 16 vCPUs (AMD EPYC, Intel Xeon).", "HSE06-D3(BJ) single point in VASP, after a rough start in RPBE, 8 runs (144 to 149 atoms): 1,233 to 2,673 s each on 32 vCPUs (AMD EPYC, Intel Xeon).", "r²SCAN+rVV10 force constants by finite differences in VASP, 8 runs (144 to 149 atoms): 2,903 to 12,478 s each on 32 vCPUs (AMD EPYC, Intel Xeon).", "r²SCAN+rVV10 force constants by finite differences in VASP, 2 runs (2 to 5 atoms): 241 to 1,636 s each on 8 vCPUs (AMD EPYC)."]}